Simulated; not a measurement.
{"formula": "NbFeB4", "space_group": "P6/mmm", "property": "Bader charges", "method": {"name": "r²SCAN, with Bader's analysis of the density", "program": "our DFT code", "known_error": "In our tests on over 100 crystals, our DFT code's and VASP's mean charges of an element differed by 0.01 e in the median, and by about 0.3 e at most, in perchlorates, where our DFT code's match a calculation with all the electrons."}, "notes": ["A Bader charge is not an oxidation state: in a salt it's usually smaller, and in an alloy it also counts how the atoms share the space.", "Our own script averages the atoms' charges, and gives any maximum of the density on a bond between two like atoms of a non-metal or metalloid to those atoms.", "Electrons between the atoms, as in an electride, count as an atom's unless the density has a maximum there.", "The remaining notes are on the crystal's structure and ground state.", "r²SCAN puts the magnetic metals Cr, Fe and Co too low in energy beside many of their compounds, so one that has been made can seem unstable, most of all where that element is among its competing phases.", "r²SCAN can give a metal moments that are too large, or that the real one lacks, and can choose the wrong order."], "caution": "The crystal's structure or ground state is in some doubt; see the notes after the results.", "structure": {"cell": {"a": 3.061, "c": 6.2}, "sites": [["Nb", "1a", 0, 0, 0], ["Fe", "1b", 0, 0, 0.5], ["B", "4h", "1/3", "2/3", 0.2684]], "relaxed_in": "r²SCAN", "starting_structure": "a calculated one from the Open Quantum Materials Database"}, "values": {"mean_charges_e": {"Nb": 1.46, "Fe": 0.77, "B": -0.56}, "mean_basin_volumes_Å3": {"Nb": 11.1, "Fe": 8.5, "B": 7.7}}, "ground_state": {"method": "r²SCAN", "program": "our DFT code", "energy_above_hull_meV_per_atom": 121, "magnetic_order": "antiferromagnetic"}, "notes_on_the_results": {"notes": ["The remaining notes are on the crystal's structure and ground state.", "In its magnetic order, a distortion strains the crystal by up to 0.6%, which is averaged out in the structure that is given."]}, "run_times": {"this_property": ["Our DFT code, r²SCAN single point with Bader charges (12 atoms, 1,024 k-points, spin-polarised): 31 s on 16 vCPUs (Intel Xeon)."]}}